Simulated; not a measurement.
{"formula": "V6FeSn", "space_group": "Pm-3", "property": "magnetic ground state among collinear orders", "method": {"name": "r²SCAN", "program": "dft", "known_error": "On metals of V to Ni other than oxides and halides in our tests, it told rightly whether a magnet has a net moment or is an antiferromagnet in 82 of 96, made strong magnets' net moments 14% too large on average, and gave moments to 13 of 22 that have no magnetic order. Its competing phases and elements may have used any of our builds. Put on one zero, their energies agreed within 0.13 meV per atom in nine of ten, but about one magnetic run in fifty ended in another state."}, "notes": ["The moments are spins alone, and a site's is that within a sphere whose radius is about 0.4 of its atom's shortest bond.", "The values with spin–orbit coupling rest on a further run, with no atom moved and the spins started along c. All the others leave it out.", "r²SCAN puts the magnetic metals Cr, Fe and Co too low in energy beside many of their compounds, so one that has been made can seem unstable, most of all where that element is among its competing phases.", "Plain r²SCAN's moments in the antiferromagnetic metals that we tested were about right where the measured ones are large, but 1 to 2 μB too high where those are about 2 μB or less. Plain r²SCAN also gives moments, small or large, to many metals that have no magnetic order."], "caution": "Some of these results are doubtful; see the notes after them.", "structure": {"cell": {"a": 4.809}, "sites": [["V", "6f", 0.2344, 0, 0.5], ["Fe", "1a", 0, 0, 0], ["Sn", "1b", 0.5, 0.5, 0.5]], "relaxed_in": "r²SCAN", "starting_structure": "a guess, made by putting other elements into a structure that a learned potential had relaxed, and scaling its cell"}, "values": {"magnetic_order": "antiferromagnetic", "kind_of_order_is_decided_in_this_method": true, "net_moment_μB_per_formula_unit": 0.0, "site_moments_μB": {"V": [0.51, -0.51, 0.18, -0.18, 0.0], "Fe": [2.28, -2.28]}, "with_spin_orbit": {"sizes_of_spin_moments_μB": {"V": {"from": 0.0, "to": 0.5}, "Fe": 2.28}}, "without_it_on_the_same_k_points": {"sizes_of_spin_moments_μB": {"V": {"from": 0.0, "to": 0.5}, "Fe": 2.28}}, "list_of_orders": [{"order": "the ground state's order (spins opposed in 1/3 of the Fe–Fe pairs at 4.81 Å)", "energy_meV_per_magnetic_atom": -3.7}, {"order": "spins opposed in all of the Fe–Fe pairs at 4.81 Å", "energy_meV_per_magnetic_atom": -1.0}, {"order": "parallel spins on Fe with V opposed", "energy_meV_per_magnetic_atom": 0}, {"order": "spins opposed in 2/3 of the Fe–Fe pairs at 4.81 Å", "energy_meV_per_magnetic_atom": 2.6}]}, "ground_state": {"method": "r²SCAN", "program": "dft", "energy_above_hull_meV_per_atom": 86}, "notes_on_the_results": {"notes": ["By their coarse meshes of k-points, the list's energies can be several meV off.", "Spins are parallel out to 2.55 Å, and opposed in all of the Fe–V pairs at 2.66 Å. That leaves out the V atoms with smaller moments.", "This is the lowest state found from 20 collinear starts. The list's distances and energies, per magnetic atom, are from rougher runs with fewer k-points, on the structure relaxed from parallel spins. With the two compared states relaxed and with the full k-points, this state lies 6.2 meV per magnetic atom below the state whose large Fe spins are parallel. The list leaves out the state without moments, which lies at +71. The atoms that count as magnetic here are 1/3 of the V and all of the Fe.", "In its magnetic order, a distortion strains the crystal by up to 0.7%, which is averaged out in the structure that is given."]}}